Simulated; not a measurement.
{"formula": "SrMg2In3", "space_group": "Cmcm", "property": "optical response and colour of a metal", "method": {"name": "r²SCAN", "program": "dft", "known_error": "In our tests on 21 metals, its reflectance near 633 nm missed the measured one by 4 percentage points in the median, but by 19 to 28 in copper, TiN and AuAl₂, and in an earlier test by 38 in VN."}, "notes": ["The spectrum is that of independent particles, without local fields or spin–orbit coupling. The free electrons' damping isn't calculated, but taken as 0.1 eV. The transitions between bands are smeared by 0.1 eV, and their lifetimes, which would smooth peaks and dips, are left out.", "A reflectance is a flat surface's at normal incidence, and the colour is that of its mirror reflection in daylight. They and ε are means over polarisations. The film is free-standing and has that mean ε, and the sunlight is AM1.5G. The sphere is far smaller than the wavelength, and a value for a range is a mean over photon energy.", "The lowest plasmon is taken as the first energy at which ε₁ rises through zero with an ε₂ under 2, or under 5 if that zero is sharp. The strongest peak of energy loss can lie far higher. Over 8 eV ε₁ often grazes zero, so the plasmon can be many eV wide, and another zero could have counted. Its energy hasn't been tested against measurement."], "caution": "The crystal's structure or ground state is in some doubt; see the notes after the results.", "values": {"unscreened_plasma_energy_of_free_electrons_eV": 3.64, "least_unscreened_plasma_energy_over_polarisations_eV": 3.3, "polarisation_of_plasmon_and_onset": "along c", "lowest_plasmon_eV": 10.97, "interband_onset_eV": null, "reflectance_percent": {"450 nm": 69, "550 nm": 69, "633 nm": 69, "650 nm": 69}, "permittivity_at_633_nm": {"ε1": -14, "ε2": 30}, "interband_ε2": {"0.5 eV": 49, "0.75 eV": 42, "1 eV": 41, "1.25 eV": 48, "1.5 eV": 40, "2 eV": 28, "3 eV": 9.9, "5 eV": 3.0}, "plasmonic_quality_−ε1/ε2_at_633_nm": 0.46, "colour_CIELAB": {"L*": 87, "a*": -1, "b*": 0, "C*": 1}, "sunlight_absorbed_by_an_opaque_piece_percent": 33, "daylight_through_a_10_nm_film_percent": 16, "width_of_hyperbolic_range_eV": 0.0, "absorption_of_a_small_sphere_in_water_um2_per_um3": {"400 to 700 nm": 13, "700 to 1350 nm": 3.3}, "mean_interband_ε2_from_800_to_2500_nm": 44}, "structure": {"cell": {"a": 11.14, "b": 9.032, "c": 6.602}, "sites": [["Sr", "4c", 0, 0.1613, 0.25], ["Mg", "8e", 0.2805, 0, 0], ["In", "4c", 0, 0.5308, 0.25], ["In", "8g", 0.1413, 0.8008, 0.25]], "relaxed_in": "r²SCAN", "starting_structure": "a calculated one from the Alexandria database"}, "ground_state": {"method": "r²SCAN", "program": "dft", "energy_above_hull_meV_per_atom": 82, "magnetic_order": "none"}, "notes_on_the_results": {"notes": ["The free electrons' plasma energy is 3.64 eV (3.4 along a, 3.3 along b and 4.1 along c). The plasmon is given for light polarised along c, where the crystal conducts best. That polarisation's ε₁ first rises through zero at 0.87 eV, but with an ε₂ of 47 that is too damped to count as a plasmon. The lowest zero that is sharp, or has little loss, is the plasmon at 10.97 eV.", "Up to 8 eV, the mean ε₂ of the transitions between bands has a local peak of 49 at 1.3 eV. For light polarised along c, the ε₂ of the transitions between bands is already over 1 at 0.3 eV, the lowest energy that is looked at, so no onset is given. A clear window, in which it stays under 1 just above the plasmon, is looked for only where the plasmon lies under 5 eV.", "At 633 nm, depending on the polarisation, it reflects 73% along a, 65% along b and 70% along c, a contrast of 8 points.", "The absorption of a small sphere of it in water has no strong, clear peak between 0.5 and 5 eV, but rises to 163 μm² per μm³ by 5 eV. The sphere's plasmon needs ε₁ near −3.5 and a small ε₂.", "From 0.49 eV to 0.86 eV, ε₁ is negative for one polarisation and positive for another, and that is the widest of several such stretches. But to count as hyperbolic it has to be larger in size than ε₂ in both, and no such range is 0.05 eV wide. Within that stretch it comes nearest at 0.68 eV, where ε is 12 + 48i along a, 7.7 + 42i along b and −13 + 53i along c.", "The remaining notes are on the crystal's structure and ground state.", "The crystal's relaxation moved far from the starting structure."]}, "run_times": {"this_property": ["r²SCAN single point with independent-particle optics (12 atoms, 180 k-points, 45-point k-mesh for the optics, 171 bands, k·p interpolation between the k-points): 3.1 min on 4 vCPUs (Intel Xeon)."]}}